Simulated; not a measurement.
{"formula": "C15H14O3", "space_group": "Pc", "property": "band gap", "method": {"name": "HSE06, without phonons or spin–orbit coupling, but for the values that name the coupling", "program": "dft", "known_error": ""}, "notes": ["Coordinates of k are in the reciprocal axes of the conventional cell."], "values": {"band_gap_eV": 3.03, "gap_type": "indirect, but nearly direct", "valence_top_at": "zone-boundary point k = (0.5, 0, 0)", "conduction_bottom_at": "zone-boundary point k = (0.5, 0.5, −0.5)", "least_direct_gap_eV": 3.05, "least_direct_gap_at": "zone-boundary point k = (0.5, 0, 0)", "band_gap_with_spin_orbit_eV": 3.03}, "structure": {"cell": {"a": 13.013, "b": 6.676, "c": 6.493, "beta": 96.75}, "sites": [["C", "2a", 0, 0.168, 0], ["C", "2a", 0.0524, 0.3105, 0.6905], ["C", "2a", 0.08, 0.2371, 0.8914], ["C", "2a", 0.1891, 0.2373, 0.9855], ["C", "2a", 0.2095, 0.287, 0.1984], ["C", "2a", 0.2658, 0.1975, 0.8607], ["C", "2a", 0.3009, 0.3096, 0.3231], ["C", "2a", 0.3739, 0.2036, 0.9019], ["C", "2a", 0.4076, 0.2856, 0.2902], ["C", "2a", 0.4376, 0.2424, 0.0829], ["C", "2a", 0.5875, 0.2056, 0.9055], ["C", "2a", 0.7399, 0.3145, 0.4332], ["C", "2a", 0.8726, 0.2416, 0.7085], ["C", "2a", 0.8984, 0.1678, 0.9096], ["C", "2a", 0.9505, 0.3158, 0.5989], ["H", "2a", 0.0175, 0.1077, 0.1553], ["H", "2a", 0.1121, 0.3692, 0.6041], ["H", "2a", 0.141, 0.3166, 0.2743], ["H", "2a", 0.2384, 0.1541, 0.7026], ["H", "2a", 0.295, 0.3557, 0.4817], ["H", "2a", 0.4134, 0.1743, 0.7668], ["H", "2a", 0.5637, 0.3193, 0.789], ["H", "2a", 0.5687, 0.0559, 0.8441], ["H", "2a", 0.6559, 0.304, 0.4094], ["H", "2a", 0.67, 0.216, 0.9536], ["H", "2a", 0.7642, 0.4709, 0.4258], ["H", "2a", 0.7737, 0.2283, 0.3143], ["H", "2a", 0.8374, 0.1082, 0.9921], ["H", "2a", 0.9331, 0.3761, 0.4439], ["O", "2a", 0.4765, 0.3039, 0.4389], ["O", "2a", 0.5402, 0.2397, 0.0907], ["O", "2a", 0.7711, 0.2326, 0.6342]], "relaxed_in": "r²SCAN+rVV10", "starting_structure": "a measured one from the Crystallography Open Database"}, "ground_state": {"method": "r²SCAN+rVV10", "program": "dft", "energy_above_hull_meV_per_atom": 237, "band_gap_eV": 2.42, "magnetic_order": "none"}, "notes_on_the_results": {"notes": ["Spin–orbit coupling doesn't change the gap in r²SCAN on this structure, and so is taken not to change HSE06's.", "The remaining notes are on the crystal's structure and ground state.", "Its volume ends 7% smaller than in the measured structure from which it began. The calculation leaves out thermal and zero-point expansion."]}, "run_times": {"this_property": ["HSE06 single point with band energies (64 atoms, 18 k-points, bands at 6 k-points): 66 s on 32 vCPUs (Intel Xeon).", "r²SCAN single point, 2 runs (64 atoms): 11 s (18 k-points) and 38 s (72 k-points) on 16 vCPUs (Intel Xeon).", "r²SCAN single point with band energies, 2 runs (64 atoms, 18 k-points): 20 s (bands at 22 k-points) and 59 s (bands at 57 k-points) on 16 vCPUs (Intel Xeon).", "r²SCAN+SOC single point with band energies (64 atoms, 18 k-points, with a search for the band edges over many further k-points): 5.8 min on 16 vCPUs (Intel Xeon).", "Together these used 2.7 vCPU-hours.", "Of these, the runs added for a study of the band edges with spin–orbit coupling (methods run: r²SCAN, r²SCAN+SOC) used 2.1 vCPU-hours.", "A calculation may also rest on runs that weren't added for it."]}}